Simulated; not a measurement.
{"formula": "La2Mo2O7", "space_group": "Pnnm", "property": "a calculation that gave no result", "of": {"calculation": "the spins' linear response", "settings": {"transition": "Néel", "functional": "r2SCAN"}}, "method": {"name": "the spins' linear response, for the crystal as relaxed in r²SCAN+U (U = 2.7 eV on Mo)", "program": "dft"}, "notes": ["The remaining notes are on the crystal's structure and ground state.", "A real form can lie above another if it is made at high pressure or temperature. DFT can also misrank two forms, as r²SCAN puts rutile above anatase, and hcp Co above bcc.", "The gap in r²SCAN+U may be too narrow, but a U on Mo or W can also open a gap in a crystal that is really a metal.", "r²SCAN+U can choose the wrong magnetic order, or give one to a crystal that really has none."], "caution": "The crystal's structure or ground state is in some doubt; see the notes after the results.", "structure": {"cell": {"a": 6.041, "b": 12.413, "c": 3.929}, "sites": [["La", "4g", 0.3974, 0.3445, 0], ["Mo", "4g", 0.3111, 0.0534, 0], ["O", "2a", 0, 0, 0], ["O", "4g", 0.1461, 0.201, 0], ["O", "4g", 0.2295, 0.5437, 0], ["O", "4g", 0.3882, 0.8839, 0]], "relaxed_in": "r²SCAN+U (U = 2.7 eV on Mo)", "starting_structure": "a measured one from the Crystallography Open Database"}, "ground_state": {"method": "r²SCAN+U", "program": "dft", "energy_above_hull_meV_per_atom": 67, "magnetic_order": "antiferromagnetic"}, "notes_on_the_results": {"notes": ["The calculation in r²SCAN gave no ordering temperature. The response leaves out the U with which the crystal was relaxed. In this calculation its electrons settled in a metallic state, which is probably not their lowest, so there are no values.", "The remaining notes are on the crystal's structure and ground state.", "The crystal lies 67 meV per atom above another structure of this formula, one built by analogy with a form of Sm₂Mo₂O₇, in space group I4_1/a.", "A U works against bonds between atoms of Mo or W, and favours moments in their place: in our tests with r²SCAN, it removed the pairs of MoO₂'s measured structure, and took the real La₂Mo₂O₇ from 9 to 67 meV per atom above the hull. This crystal has such bonds, so its energy above the hull is probably too high. Here such atoms have moments and lie near enough to bond, so those moments, the structure and any gap may be false."]}, "run_times": {"this_calculation": ["r²SCAN single point (44 atoms, 36 k-points, spin-polarised, light settings): 36 s on 16 vCPUs (AMD EPYC)."]}}